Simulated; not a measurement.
{"material": "Fd-3m Ti₂C(110) on Pm-3m YbHg(110)", "family": "joints between two conductors", "design": {"substrate": "YbHg", "film": "Ti2C", "fit": 1}, "method": "One abrupt interface between two stoichiometric slabs in vacuum, at 0 K, with the film strained to the substrate. Indices are on the axes of each space group's standard setting. Each crystal was relaxed beforehand in r²SCAN+rVV10 in VASP. The learned potential PET-MAD ranked its faces and endings, and with D3 chose the arrangement, and but for magnetic metals and some other magnets set the film's thinning and inner displacements and each slab's far face, which DFT holds as they are. r²SCAN+rVV10 in our DFT code (PAW, 480 eV, dipole correction) relaxed up to 6 Å on each side of the interface, and the same atoms of each slab alone, for up to three pairs of endings. The values are those of the pair with the highest work of separation less the cost of its two cuts, which is the potential's less what the bare slabs gain in DFT.", "check_against_measurements": {"summary": "The works were compared with published values for 30 pairs. The 6 pairs of solid elements, whose values rest on estimated surface energies, were 0.27 J/m² off (root mean square), but the 24 of a metal on a carbide, nitride or boride, mostly measured as liquid drops and then raised by 28% (the median by which the solid metals' calculated surface energies exceed their liquids' measured surface tensions), were 1.3 J/m² too high on average, and their differences hardly beat predicting none (1.15 against 1.26 J/m²). The work functions of 41 faces, nearly all of elements, were 0.31 eV off, and 0.11 eV too low on average. Works between other compounds, and the distance, are unchecked. About a fifth of the library was added after this comparison: most of its magnets, ordered alloys and semimetals, every crystal of over 24 atoms, and those with Pr, Nd or a noble gas.", "properties": {"work of separation": {"bar": "missed, with an error in a change of 1.18 J/m², against a bar of 0.45 and 1.44 for predicting no change", "least_change_taken_as_resolved": "1.45 J/m²"}, "contact potential": {"bar": "missed, with an error in a change of 0.41 eV, against a bar of 0.30 and 0.82 for predicting no change", "least_change_taken_as_resolved": "0.45 eV"}}}, "warnings": ["Nothing tests how far the two crystals would react in time, or whether this interface could be grown. Other faces, endings or oxygen contents can give very different values."], "caution": "Some of these results are doubtful; see the notes after them.", "substrate": {"formula": "YbHg", "space_group": "Pm-3m", "lattice_lengths_A": [3.637, 3.637, 3.637], "face": "(110)", "cells_in_the_ending": 1, "outer_planes_before_relaxing": "YbHg, YbHg at 2.6 Å", "on_the_relaxed_bare_face": "each element's outermost atom lies at a depth of 0.0 Å for Yb and 0.2 Å for Hg", "bare_work_function_eV": 3.42}, "film": {"formula": "Ti2C", "space_group": "Fd-3m", "lattice_lengths_A": [8.612, 8.612, 8.612], "face": "(110)", "cells_in_the_ending": 1, "outer_planes_before_relaxing": "Ti₂, Ti₄C₂ at 1.5 Å, Ti₄C₂ at 3.0 Å (the cut goes through a plane of Ti₄C₂, and leaves it partly filled, with Ti₂)", "on_the_relaxed_bare_face": "each element's outermost atom lies at a depth of 0.0 Å for Ti and 1.3 Å for C", "note": "The lattice lengths are the unstrained crystal's, and the bare levels the strained film's.", "bare_work_function_eV": 3.65}, "fit": "1 cell of Ti₂C(110) on 3 of YbHg(110), with [1-10] along [1-11], in 56.1 Å² and 78 atoms; the film is strained by +3.5% and +3.5% in the plane and −1.7% along its normal", "values": {"work_of_separation_J_per_m2": 2.48, "shortest_distance_across_A": 2.71, "contact_potential_eV": 0.23}, "standard_errors": {}, "definitions": {"work_of_separation_J_per_m2": "The energy to part the interface into two relaxed slabs, with the film still strained.", "shortest_distance_across_A": "The shortest distance between an atom of the substrate and one of the film.", "contact_potential_eV": "The film's work function less the substrate's, on the bare faces that join."}, "search": ["the learned potential PET-MAD, with D3's dispersion, relaxed 30 placings of 3 pairs of endings, and has a work of separation of 2.44 J/m² for this one", "YbHg ends, before relaxing and in one cell of its face, in YbHg, YbHg at 2.6 Å", "Ti₂C ends, before relaxing and in one cell of its face, in Ti₂, Ti₄C₂ at 1.5 Å, Ti₄C₂ at 3.0 Å (the cut goes through a plane of Ti₄C₂, and leaves it partly filled, with Ti₂)", "the potential has no spin, and was given Ca in place of Yb"], "other_endings": [], "bonding": "shortest distance across 2.71 Å (Ti–Hg, the film's atom first); contacts within 1.17 times their covalent radii and 0.7 Å of both atoms' shortest: Ti–Hg 19.6 per nm² at 2.71–3.24 Å, Ti–Yb 16.0 per nm² at 3.00–3.59 Å", "structure": {"cell_A": [[3.637, 5.144, 0.0], [-7.274, 5.144, 0.0], [0.0, 0.0, 38.4]], "symbols": "Yb Hg Yb Hg Yb Hg Yb Hg Yb Hg Yb Hg Yb Hg Yb Hg Yb Hg Yb Hg Yb Hg Yb Hg Yb Hg Yb Hg Yb Hg C C Ti Ti Ti Ti Ti Ti C C Ti Ti C C Ti Ti Ti Ti Ti Ti C C Ti Ti C C Ti Ti Ti Ti Ti Ti C C Ti Ti C C Ti Ti Ti Ti Ti Ti C C Ti Ti", "substrate_atoms": 30, "positions_from_the_learned_potential_A": [[-3.64, 5.15, 7.07], [-1.82, 7.72, 7.27], [-3.64, 7.72, 9.88], [-1.82, 5.15, 9.74], [-3.64, 5.14, 12.53], [-1.82, 7.72, 12.53], [-3.64, 7.79, 15.25], [-1.73, 5.12, 15.4], [-3.93, 5.37, 17.7], [-2.12, 7.86, 18.07], [0.0, 0.0, 7.07], [1.82, 2.58, 7.27], [-0.0, 2.57, 9.88], [-5.45, 5.15, 9.74], [0.0, 0.0, 12.53], [-5.46, 7.72, 12.53], [0.01, 2.49, 15.18], [-5.48, 5.13, 15.1], [0.2, 0.37, 18.99], [-5.04, 7.89, 19.81], [0.0, 5.15, 7.07], [-1.82, 2.58, 7.27], [-0.0, 7.72, 9.88], [1.82, 5.15, 9.74], [-0.0, 5.14, 12.53], [-1.82, 2.57, 12.53], [-0.01, 7.72, 15.39], [1.82, 5.16, 15.01], [0.71, 4.85, 17.79], [-1.54, 2.83, 17.86], [-5.56, 4.11, 31.33], [0.36, 3.79, 31.33], [-5.36, 7.83, 31.25], [-7.11, 5.21, 31.25], [-0.62, 2.71, 29.96], [-4.59, 5.19, 29.96], [1.05, 5.07, 29.96], [-2.62, 7.98, 29.96], [-4.42, 9.1, 29.88], [-6.24, 6.52, 29.89], [-7.11, 5.21, 28.43], [1.9, 2.69, 28.43], [0.13, 3.95, 28.47], [-5.33, 3.95, 28.47], [-3.57, 2.7, 28.4], [-1.64, 5.2, 28.4], [-2.47, 7.83, 26.98], [0.89, 5.22, 26.98], [-4.39, 5.1, 26.97], [-0.82, 2.8, 26.98], [-2.6, 3.95, 26.98], [-0.79, 6.52, 26.98], [-1.63, 5.19, 25.55], [-3.57, 2.7, 25.55], [-5.33, 3.95, 25.49], [0.12, 3.95, 25.49], [1.88, 2.71, 25.42], [-7.09, 5.19, 25.43], [-0.65, 2.69, 23.98], [-4.55, 5.23, 24.0], [1.07, 5.12, 24.01], [-2.62, 7.96, 23.97], [-4.41, 9.11, 23.99], [-6.24, 6.53, 23.99], [-7.09, 5.21, 22.55], [1.88, 2.72, 22.58], [0.16, 3.96, 22.5], [-5.33, 4.0, 22.48], [-3.55, 2.77, 22.53], [-1.59, 5.22, 22.52], [-2.42, 7.8, 21.06], [0.94, 5.32, 21.1], [-4.27, 5.19, 21.12], [-0.81, 2.87, 21.02], [-2.57, 3.98, 21.09], [-0.74, 6.57, 21.12], [-1.66, 5.29, 19.78], [-3.48, 2.68, 19.74]], "relaxed_positions_A": [[-3.64, 5.15, 7.07], [-1.82, 7.72, 7.27], [-3.64, 7.72, 9.88], [-1.82, 5.15, 9.74], [-3.64, 5.14, 12.53], [-1.82, 7.72, 12.53], [-3.63, 7.83, 15.15], [-1.78, 5.14, 15.25], [-3.92, 5.5, 17.63], [-2.09, 7.97, 17.9], [0.0, 0.0, 7.07], [1.82, 2.58, 7.27], [-0.0, 2.57, 9.88], [-5.45, 5.15, 9.74], [0.0, 0.0, 12.53], [-5.46, 7.72, 12.53], [0.01, 2.49, 15.11], [-5.44, 5.15, 15.07], [0.16, 0.26, 18.86], [-5.13, 7.83, 19.6], [0.0, 5.15, 7.07], [-1.82, 2.58, 7.27], [-0.0, 7.72, 9.88], [1.82, 5.15, 9.74], [0.0, 5.14, 12.53], [-1.82, 2.57, 12.53], [-0.0, 7.71, 15.38], [1.8, 5.17, 15.0], [0.61, 4.77, 17.7], [-1.5, 2.6, 17.79], [-5.56, 4.12, 31.21], [0.36, 3.81, 31.22], [-5.36, 7.85, 31.14], [-7.11, 5.23, 31.14], [-0.62, 2.73, 29.85], [-4.59, 5.2, 29.85], [1.05, 5.08, 29.85], [-2.62, 7.99, 29.84], [-4.42, 9.11, 29.77], [-6.24, 6.54, 29.77], [-7.11, 5.23, 28.32], [1.9, 2.71, 28.32], [0.13, 3.97, 28.36], [-5.33, 3.97, 28.35], [-3.57, 2.72, 28.28], [-1.64, 5.22, 28.29], [-2.47, 7.84, 26.86], [0.9, 5.23, 26.86], [-4.39, 5.12, 26.86], [-0.82, 2.82, 26.86], [-2.6, 3.97, 26.86], [-0.78, 6.54, 26.86], [-1.63, 5.21, 25.43], [-3.57, 2.72, 25.44], [-5.33, 3.97, 25.37], [0.13, 3.96, 25.37], [1.88, 2.72, 25.31], [-7.09, 5.21, 25.31], [-0.64, 2.71, 23.86], [-4.57, 5.23, 23.87], [1.06, 5.1, 23.87], [-2.63, 7.97, 23.86], [-4.42, 9.11, 23.88], [-6.24, 6.54, 23.88], [-7.09, 5.22, 22.45], [1.88, 2.73, 22.45], [0.15, 3.96, 22.35], [-5.36, 4.0, 22.34], [-3.59, 2.75, 22.37], [-1.61, 5.21, 22.37], [-2.46, 7.82, 20.9], [0.89, 5.3, 20.92], [-4.32, 5.16, 20.95], [-0.79, 2.88, 20.83], [-2.58, 3.97, 20.97], [-0.78, 6.56, 20.97], [-1.67, 5.27, 19.61], [-3.53, 2.7, 19.59]], "largest_force_eV_per_A": 0.022}, "notes_on_the_results": {"warnings": ["The joined cell has rearranged, moving an atom of Hg in YbHg by 2.0 Å, and another search could end elsewhere."]}, "run_times": ["structure search with the learned potential PET-MAD and D3 (78 atoms): 163 s on 16 vCPUs (Intel Xeon).", "r²SCAN+rVV10 relaxation of a slab in our DFT code, 2 runs (30 to 78 atoms): 279 to 1,313 s each on 16 vCPUs (Intel Xeon).", "r²SCAN+rVV10 single point of a slab in our DFT code, 2 runs (30 to 78 atoms): 252 to 1,974 s each on 16 vCPUs (Intel Xeon).", "r²SCAN+rVV10 relaxation of a slab in our DFT code (48 atoms): 74 s on 16 vCPUs (AMD EPYC).", "r²SCAN+rVV10 single point of a slab in our DFT code (48 atoms): 113 s on 16 vCPUs (Intel Xeon)."]}